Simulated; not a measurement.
{"title": "Selective deposition: Hf(NMe₂)₄ [tetrakis(dimethylamido)hafnium] on a layer of the inhibitor AcOH [acetic acid] on methylated amorphous SiO₂ (a model of SiOCH), with 2.8 Si–CH₃ and 1.4 OH per nm²", "layer": {"each_molecule_binds_by": "AcOH + OH* → C₂H₃O₂* + H₂O", "molecules_in_the_full_cell": 1, "molecules_per_nm2": 0.7, "note": "The layer is taken as given here, whether or not it would form and last at a process's temperature."}, "notation": "A star marks what is bound to the surface, and an inhibitor's group is written as its formula in square brackets.", "series": [{"series": "Selective deposition: Hf(NMe₂)₄ [tetrakis(dimethylamido)hafnium] on a layer of AcOH [acetic acid] on each surface", "what_changes": "the surface"}, {"series": "Selective deposition: each precursor on a layer of AcOH [acetic acid] on methylated amorphous SiO₂ (a model of SiOCH), with 2.8 Si–CH₃ and 1.4 OH per nm²", "what_changes": "the precursor"}, {"series": "Selective deposition: Hf(NMe₂)₄ [tetrakis(dimethylamido)hafnium] on a layer of each inhibitor on methylated amorphous SiO₂ (a model of SiOCH), with 2.8 Si–CH₃ and 1.4 OH per nm²", "what_changes": "the inhibitor"}], "method": {"slab": "The slab was cut from a glass that the learned potential PET-MAD-S 1.6 quenched from the melt, and that r²SCAN+rVV10 relaxed to zero stress. Its lower part is held, and the cut bonds there are capped with H or OH. That potential chose which silanols to condense, and CH₃ then took the place of four of the six OH that were left. One OH lies in the open, and the other is sheltered, on a Si that also bears a CH₃. r²SCAN+rVV10 relaxed that, and found none of a learned potential's annealed forms lower. Learned potentials proposed the layer's packing. For this record DFT relaxed all but the 34 held atoms of the slab's 114 (Si₂₉C₆H₂₂O₅₇), in a periodic cell of 12.05 by 12.04 Å at 91° (1.45 nm²) that is 30 Å high.", "dft": "Plane-wave PAW DFT, with a cutoff of 540 eV (around which the plane waves fade out), the Γ point alone, Gaussian smearing of 0.01 eV and a dipole correction. Each gas is one molecule in a box, at the same cutoff. Structures were converged on r²SCAN+rVV10's own forces, to 0.05 eV/Å, or at worst 0.1, unless a doubt says otherwise, by our optimiser, in which a learned potential only chooses the next point. Each energy is then a single point with a search for lower electronic states, magnetic ones included. The values in HSE06-D3(BJ), optB88-vdW, rev-vdW-DF2 and ωB97M-V are such single points on r²SCAN+rVV10's structures, and not those methods' own minima or saddles.", "search": "The structures were proposed by the potential PET-MAD (PET-MAD-S 1.6, learned from r²SCAN without spin), with D3(BJ) added. For binding, the whole precursor was dropped on the layer from up to 32 starts, and the lowest were briefly annealed with the layer. A reaction's own start counts as bound too, unless the potential's way in to it has a hump that would hinder it. A lower start behind such a hump is noted, or listed as a reaction if it binds by over 1.8 eV. Each search's energies count from the lowest, in DFT, of a few forms of the layer alone, among them any lower one that it had itself made. These reactions were searched, unless a note says otherwise: the sort that is fastest on the clean face and up to two others, at the roomiest places that the layer leaves, and the likeliest of a few sorts of attack on the inhibitor. For each, the precursor was lowered into the layer from up to 32 starts, held with its bonds half made, and annealed. The lowest structures were climbed to saddles, or scanned along those bonds. Where the top was low, the precursor was also drawn back out by stages, to look for a higher point on its way in. DFT then converged the best path's top and its products, but didn't follow the path between them. A saddle has a negative curvature in DFT along the reacting bonds, and may have soft unstable motions besides. Where none was reached, the top is a structure that springs held, without the springs' energy, which can lie above or below the true saddle. Where the way in has a top too, the values are for the one whose free energy at 500 K is estimated to be higher, and each rate takes whichever is higher by its own method and temperature. A second learned potential also annealed some of the best structures, and its structure is used where DFT found that clearly lower. A lower pose or path, or another reaction altogether, may exist.", "states": "All of these are r²SCAN+rVV10's, unless a key names another method. An atom's number is its place in the cell, and a bonded neighbour is any atom within about 1.3 times the sum of the covalent radii, which at a saddle can be a mere contact. Energies count from the surface before the step, with any arriving gas far away. A slab's gap and edges are those of the whole thin slab at its k-points, surface states and underside included, so they aren't the material's own. The dipole is the whole cell's, and is positive where its positive end is on top. The room above a site is the mean distance to the inhibitors' nearest heavy atom from points 1.5, 3 and 4.5 Å above it, each counted up to 6 Å. Positions are those of the precursor and the atoms that hold it, with the vacuum along +z.", "rates": "Rates are by transition-state theory, from each named method's energies on r²SCAN+rVV10's structures, with a value for each temperature. The spread is the range of the methods' logarithms. rev-vdW-DF2 and optB88-vdW are close kin, so their agreement shows little. Gases are ideal, with their translation, rigid rotation, symmetry number and spin. Estimated vibrations come from a rule of ours, which turns a gas's rigid motions into soft vibrations and is fitted to calculated ones, so their prefactors are only typical ones. On 919 calculated states, most of them outside that fit, it misses the free energy's thermal part by 12% on average (about 13-fold in a rate at 280 °C), and by far more with bulky ligands, so it's shifted to match a like calculated state where there is one. For a bulky precursor that is bonded or reacting on an insulator's layer, that shift instead comes from fits of ours to how tightly its structure is held, made on about 4,000 calculated states. With each face left out in turn, they miss those states' thermal part by 5% on average (about threefold in a rate at 250 °C). They're less sure in the most crowded states, and at a top that is no saddle. Every site is taken to cover 0.2 nm², to match the calculated one, to ignore its neighbours and to trap each molecule that strikes it while it's empty. Desorption follows from that by detailed balance. “At once” marks a constant over kT/h, about 10¹³ s⁻¹, where this theory fails and no spread is given. A reaction's rate is how fast an unreacted site is converted for good, if that were its only reaction. A product can fall back until its by-product leaves, or until a further step uses it up, which is assumed to take a second. Only the time that a site spends unreacted is counted, so a rate can exceed that step's. The rate includes the wait for a molecule, so it can't exceed the collisions, and methods that all reach that limit may still differ on the barrier. Tunnelling, other conformers and a weakly bound molecule's free gliding are left out, so the spread isn't the whole error. These are single steps on an ideal face, and not rates of growth."}, "known_errors": ["This method's transition states missed our check against measurements: r²SCAN+rVV10 put 18 of 19, mostly of small molecules on silicon and metals, lower against the gas than experiments do, and was off by 0.38 eV on average (76% of their mean size, or 3.7 decades in a rate at 250 °C), and rev-vdW-DF2 by 0.30 eV (59%). A second check judged r²SCAN+rVV10's mean errors by pass marks that we fixed beforehand. Its measurements are mostly of small molecules, and its desorptions mostly of weakly bound ones, near 200 K. The 55 free-energy barriers to desorption from metals were 22% off, mostly too high, which passes, but is no better than guessing one value for all (rev-vdW-DF2 was 30% off, mostly too low, and misses). Without Au and Ag r²SCAN+rVV10's error is 32%, which would miss. The 31 on bare oxides and graphite were 18% off, which passes (rev-vdW-DF2 was 29% off, and misses). The 20 prefactors of desorption were 1.5 decades off, mostly too high, which only just passes, but is no better than guessing one value for all. The 16 free-energy barriers to a first reaction on metals were 26% off, mostly too low, which misses (rev-vdW-DF2 was 26% off, mostly too low, and misses). The 14 free-energy barriers to a layer's decomposition on metals were 51% off, mostly too high, which misses, and is no better than guessing one value for all (rev-vdW-DF2 was 50% off, and misses). The worst was four times too high, in a perfect layer that left its fragments no free site, and 3 more layers gave no value. The 10 chances that a precursor reacts at a collision were 4.2 decades off, too high in 8, which misses, and is no better than guessing one value for all (rev-vdW-DF2 was 4.0 decades off, too high in 8, and misses). About half of those references are our estimates from the dose that saturates a face, whereas the calculation is for its best site. The 12 chances that H₂ or CH₄ reacts at a collision with a metal were 1.6 decades off, too high in 12, which passes (rev-vdW-DF2 was 1.0 decades off, too high in 10, and passes). The 43 full layers' densities were 27% off, which misses. On metals the outcome was right for 42 of 43 molecules that react on heating, and 18 of 27 that leave whole, which misses. Another 5 of its slowest cases hadn't ended. No rate was checked for a precursor of Mo, Ru or Hf, on a native oxide, or for any precursor on a layer.", "The layer is one packing in a small periodic cell, on an ideal slab, and a missing molecule repeats in every cell. A real layer has a range of gaps, and boundaries and dirt, and can spread aside to make room. A co-reactant can also change it, as by hydrolysing a silane's remaining ligands. So these numbers don't say whether a real film grows. No barrier in a layer has been checked against a measurement.", "Forty cases on layers were searched again, from another seed and with twice the effort. In r²SCAN+rVV10, 76 bound states moved by 0.06 eV on average (5% of the binding), and three were lower by 0.2 to 0.9 eV. 126 reactions' tops moved by 0.15 eV (13% of their mean distance from the gas's level): 12 were lower by 0.2 to 1.3 eV, and 14 higher by 0.2 to 1.0. So the fastest rate at 250 °C moved over a hundredfold on 17 of 75 faces. Both searches share their potentials and their rules for sites, and can miss the same path.", "Outside the rates, energies are electronic ones, extrapolated to no smearing, with no zero-point, thermal or entropy terms and no spin–orbit coupling. They hold for this slab and coverage, and the slab's size wasn't varied for this case.", "These are calculated steps on ideal slabs, and no forecast of whether or where a film grows, even where the methods agree. A rule that we built on such steps called 22 of 50 published cases of selective deposition rightly (44%), where always saying “no selectivity” gets 25.", "The SiOCH slab may not be in its lowest form. "], "doubts": ["This is one patch of 1.5 nm² of one glass, whose sites differ from each other and from other patches'. It has strained small rings, and hollows about 5 Å deep. Its methyls are all on top, where a real low-k film also has them inside, and often pores."], "on_the_full_layer": {"the_layer_alone": {"room_above_the_roomiest_site_Å": 6.0, "gap_eV": {"r²SCAN+rVV10": 5.8, "HSE06-D3(BJ)": 6.88}, "band_edges_from_the_vacuum_eV": {"r²SCAN+rVV10": {"highest_filled": -6.81, "lowest_empty": -1.02}, "HSE06-D3(BJ)": {"highest_filled": -7.73, "lowest_empty": -0.85}}, "dipole_e_Å": 0.18}, "binding": {"value": {"quantity": "adsorption energy of the whole precursor, which is negative where it binds", "eV": {"r²SCAN+rVV10": -0.8, "HSE06-D3(BJ)": -0.93, "optB88-vdW": -1.09, "rev-vdW-DF2": -0.71, "ωB97M-V": -0.9}, "agreement": "The slab's 5 methods with dispersion agree on the sign, and span 0.38 eV, or 48% of r²SCAN+rVV10's value."}, "held_by": "no bond or hydrogen bond, going by distances", "shortest_distances_Å": {"its H to the face's C": 2.61}, "height_of_its_Hf_above_the_undisturbed_layer's_highest_heavy_atom_Å": 0.8, "bader_charge_of_the_bound_molecule_e": 0.02}, "reactions": [{"sort": "exchange of its NMe₂ with the face's O–H", "equation": "O–H* + Hf(NMe₂)₄ → O–Hf(NMe₂)₃* + HNMe₂"}, {"sort": "an attack at the O that anchors the inhibitor, with a ligand going to the face's Si", "equation": "[C₂H₃O₂]* + Hf(NMe₂)₄ → NMe₂* + [C₂H₃O₂]Hf(NMe₂)₃"}], "rates": {"celsius": [150, 250, 350], "gas_pressure_Pa": 10, "log10_collisions_with_a_site_per_second": [4.1, 4.1, 4.0], "the_whole_molecule": {"vibrations": "estimated", "entropy_of_adsorption_J_per_mol_K_at_250_C_and_1_bar": -215, "desorption": {"log10_prefactor_per_second_at_250_C": 19.1, "arrhenius_activation_energy_eV_at_250_C": {"r²SCAN+rVV10": 0.68, "optB88-vdW": 0.98, "HSE06-D3(BJ)": 0.82, "ωB97M-V": 0.78}, "log10_rate_constant_per_second": {"r²SCAN+rVV10": [10.9, 12.5, "at once"], "rev-vdW-DF2": [11.9, "at once", "at once"], "optB88-vdW": [7.4, 9.7, 11.2], "HSE06-D3(BJ)": [9.3, 11.2, 12.5], "ωB97M-V": [9.8, 11.6, 12.8], "spread": [4.5, null, null]}}, "log10_share_of_sites_taken_if_it_did_not_react": {"r²SCAN+rVV10": [-6.8, -8.4, -9.5], "rev-vdW-DF2": [-7.8, -9.2, -10.2], "optB88-vdW": [-3.3, -5.6, -7.1], "HSE06-D3(BJ)": [-5.2, -7.1, -8.4], "ωB97M-V": [-5.6, -7.5, -8.7], "spread": [4.5, 3.6, 3.1]}}, "reactions": [{"equation": "O–H* + Hf(NMe₂)₄ → O–Hf(NMe₂)₃* + HNMe₂"}, {"equation": "[C₂H₃O₂]* + Hf(NMe₂)₄ → NMe₂* + [C₂H₃O₂]Hf(NMe₂)₃, where the inhibitor's group is in square brackets", "vibrations": "estimated", "over_its_transition_state_from_the_bound_molecule": {"log10_prefactor_per_second_at_250_C": 10.0, "log10_rate_constant_per_second": {"r²SCAN+rVV10": [-2.4, -0.1, 1.6], "rev-vdW-DF2": [-4.3, -1.6, 0.3], "optB88-vdW": [-4.4, -1.7, 0.2], "HSE06-D3(BJ)": [-5.4, -2.5, -0.5], "ωB97M-V": [-1.7, 0.5, 2.0], "spread": [3.7, 3.0, 2.5]}}, "log10_rate_per_site_per_second_if_it_were_the_only_reaction": {"r²SCAN+rVV10": [-9.2, -8.5, -8.0], "rev-vdW-DF2": [-12.1, -10.8, -9.9], "optB88-vdW": [-7.8, -7.3, -7.0], "HSE06-D3(BJ)": [-10.6, -9.6, -8.9], "ωB97M-V": [-7.4, -7.0, -6.7], "spread": [4.7, 3.8, 3.2]}}]}}, "run_times": ["annealing of the layer with the learned potential PET-MAD and D3(BJ) (114 atoms): 529 s on 16 vCPUs (AMD EPYC).", "search for the precursor's poses on the layer with the learned potential PET-MAD and D3(BJ) (151 atoms): 1,098 s on 16 vCPUs (AMD EPYC).", "search for the precursor's reaction in the layer with the learned potential PET-MAD and D3(BJ), 2 runs (151 atoms): 4,366 to 5,020 s each on 16 vCPUs (AMD EPYC).", "r²SCAN+rVV10 relaxation of a molecule in the DFT code, with the learned potential PET-MAD choosing the steps, 2 runs (35 to 37 atoms): 58 to 101 s each on 16 vCPUs (AMD EPYC).", "r²SCAN+rVV10 single point of a molecule in the DFT code, with a search for lower electronic states, 2 runs (35 to 37 atoms): 54 to 62 s each on 16 vCPUs (AMD EPYC).", "r²SCAN+rVV10 relaxation, with the learned potential PET-MAD choosing the steps, 9 runs (114 to 151 atoms): 36 to 126 s each on 16 vCPUs (AMD EPYC, Intel Xeon).", "anneals by molecular dynamics, and relaxations with a learned potential, and not DFT, 2 runs (151 atoms): 163 s each on one shared H100.", "r²SCAN+rVV10 single point, with a search for lower electronic states, 8 runs (114 to 151 atoms): 51 to 246 s each on 16 vCPUs (AMD EPYC, Intel Xeon).", "r²SCAN+rVV10 held relaxation, with the learned potential PET-MAD choosing the steps (151 atoms): 130 s on 16 vCPUs (Intel Xeon).", "r²SCAN+rVV10 relaxation of a molecule in the DFT code, with the learned potential PET-MAD choosing the steps (10 atoms): 20 s on 8 vCPUs (AMD EPYC).", "r²SCAN+rVV10 single point of a molecule in the DFT code, with a search for lower electronic states (10 atoms): 21 s on 8 vCPUs (AMD EPYC).", "r²SCAN+rVV10 search for a saddle in the DFT code, with the learned potential PET-MAD choosing the steps (151 atoms): 157 s on 16 vCPUs (AMD EPYC).", "rev-vdW-DF2 single point, with a search for lower electronic states (114 atoms): 46 s on 16 vCPUs (AMD EPYC).", "optB88-vdW single point, with a search for lower electronic states (114 atoms): 68 s on 16 vCPUs (AMD EPYC).", "HSE06-D3(BJ) single point, with a search for lower electronic states (114 atoms): 15 s on one H200.", "ωB97M-V single point, with a search for lower electronic states (114 atoms): 30 s on one H200.", "rev-vdW-DF2 single point of a molecule in the DFT code, with a search for lower electronic states, 2 runs (35 to 37 atoms): 31 to 60 s each on 16 vCPUs (AMD EPYC, Intel Xeon).", "optB88-vdW single point of a molecule in the DFT code, with a search for lower electronic states, 2 runs (35 to 37 atoms): 23 to 31 s each on 16 vCPUs (AMD EPYC).", "HSE06-D3(BJ) single point of a molecule in the DFT code, with a search for lower electronic states, 2 runs (35 to 37 atoms): 10 to 22 s each on one H200.", "ωB97M-V single point of a molecule in the DFT code, with a search for lower electronic states, 2 runs (35 to 37 atoms): 19 to 55 s each on one H200.", "rev-vdW-DF2 single point of a molecule in the DFT code, with a search for lower electronic states (10 atoms): 14 s on 8 vCPUs (AMD EPYC).", "optB88-vdW single point of a molecule in the DFT code, with a search for lower electronic states (10 atoms): 15 s on 8 vCPUs (AMD EPYC).", "HSE06-D3(BJ) single point of a molecule in the DFT code, with a search for lower electronic states (10 atoms): 18 s on 8 vCPUs (AMD EPYC).", "ωB97M-V single point of a molecule in the DFT code, with a search for lower electronic states (10 atoms): 42 s on 8 vCPUs (AMD EPYC).", "rev-vdW-DF2 single points on 7 structures in the DFT code, with a search for lower electronic states (151 atoms): 738 s on 16 vCPUs (Intel Xeon).", "optB88-vdW single points on 7 structures in the DFT code, with a search for lower electronic states (151 atoms): 316 s on 16 vCPUs (AMD EPYC).", "HSE06-D3(BJ) single points on 7 structures in the DFT code, with a search for lower electronic states (151 atoms): 94 s on one H200.", "ωB97M-V single points on 7 structures in the DFT code, with a search for lower electronic states (151 atoms): 216 s on one H200."]}